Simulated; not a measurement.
{"formula": "Sn4GeTe5", "space_group": "I4", "property": "Seebeck coefficient against doping and temperature", "of": {"carriers": "electrons"}, "method": {"name": "Boltzmann equation at a constant relaxation time, on HSE06's bands with spin–orbit coupling, as our own script fitted them to its levels and r²SCAN's", "program": "The DFT code and BoltzTraP2 26.3.1", "known_error": "In our tests on 16 doped crystals with gaps under 1 eV in r²SCAN, it missed 66 measured coefficients by 20 μV/K in the median, and nine in ten by under 70."}, "notes": ["BoltzTraP2 interpolated the bands from 694 k-points that symmetry leaves distinct, and misses further points near the edges by about 8 meV.", "The undoped values hang on the gap, and the coefficient above all on the assumption that electrons and holes have the same relaxation time. At 300 K they hold only for a perfect crystal, since a real one's defects can outnumber so few carriers.", "Each mass is that of one parabolic band with as many electrons and the same conductivity or Seebeck coefficient. Those are of the electrons alone, and count the undoped crystal's own among them.", "The values without an axis are for grains of all orientations side by side.", "While one sign of carrier conducts, the coefficient depends on how the relaxation time changes with energy, and not on its length. The second set of values has scattering in proportion to the density of states, which in doped crystals missed measurements by more, nearly always falling short, and sometimes had the wrong sign.", "Doping only moves the Fermi level in the static crystal's bands, which is crude at 10²¹ per cm³. Phonon drag and polarons are left out, and whether the crystal can be so doped or so heated isn't calculated.", "The remaining notes are on the crystal's structure and ground state.", "The ground state's two gaps alone don't show whether spin–orbit coupling has inverted the bands.", "With spin–orbit coupling a gap in r²SCAN+rVV10 is usually too narrow, unless the bands are inverted, so it needn't be nearer the real one than the gap without."], "caution": "Some of these results are doubtful; see the notes after them.", "structure": {"cell": {"a": 9.896, "c": 6.312}, "sites": [["Sn", "8c", 0.0972, 0.3013, 0], ["Ge", "2a", 0, 0, 0.4776], ["Te", "2a", 0, 0, 0.0379], ["Te", "8c", 0.0982, 0.2906, 0.5213]], "relaxed_in": "r²SCAN+rVV10", "starting_structure": "a calculated one from the Alexandria database"}, "values": {"net_doping_per_cm3": [1e+18, 1e+19, 1e+20, 1e+21], "seebeck_coefficient_microvolt_per_K": {"300 K": [-383, -195, -86, -47], "600 K": [-145, -310, -171, -93], "900 K": [50, -165, -243, -133]}, "seebeck_coefficient_with_scattering_by_density_of_states_microvolt_per_K": {"300 K": [-332, -144, -26, -1], "600 K": [-77, -218, -67, -6], "900 K": [58, -80, -112, -22]}, "seebeck_coefficient_by_axis_microvolt_per_K": {"a": {"300 K": [-386, -196, -88, -49], "600 K": [-128, -311, -173, -93], "900 K": [62, -156, -244, -131]}, "c": {"300 K": [-374, -189, -82, -42], "600 K": [-212, -304, -163, -91], "900 K": [0, -200, -238, -140]}}, "conductivity_over_relaxation_time_1e18_per_ohm_m_s": {"300 K": [0.19, 1.8, 14, 98], "600 K": [0.32, 1.5, 13, 94], "900 K": [1.9, 2.2, 12, 89]}, "conductivity_over_relaxation_time_by_axis_1e18_per_ohm_m_s": {"a": {"300 K": [0.22, 2.1, 16, 120], "600 K": [0.38, 1.7, 15, 110], "900 K": [2.4, 2.6, 14, 110]}, "c": {"300 K": [0.14, 1.2, 8.8, 56], "600 K": [0.19, 0.98, 8.1, 54], "900 K": [1.1, 1.3, 7.2, 53]}}, "undoped_seebeck_coefficient_microvolt_per_K": {"300 K": 107, "600 K": 102, "900 K": 78}, "undoped_seebeck_coefficient_with_scattering_by_density_of_states_microvolt_per_K": {"300 K": 240, "600 K": 113, "900 K": 75}, "undoped_seebeck_coefficient_by_axis_microvolt_per_K": {"a": {"300 K": 139, "600 K": 121, "900 K": 89}, "c": {"300 K": -22, "600 K": 15, "900 K": 28}}, "undoped_conductivity_over_relaxation_time_1e18_per_ohm_m_s": {"300 K": 0.0034, "600 K": 0.3, "900 K": 1.9}, "undoped_conductivity_over_relaxation_time_by_axis_1e18_per_ohm_m_s": {"a": {"300 K": 0.0041, "600 K": 0.37, "900 K": 2.4}, "c": {"300 K": 0.002, "600 K": 0.17, "900 K": 1.1}}, "undoped_carriers_of_each_sign_per_cm3": {"300 K": 7400000000000000.0, "600 K": 8.1e+17, "900 K": 6.3e+18}, "fermi_level_above_the_conduction_band_bottom_eV": {"300 K": [-0.06, 0.01, 0.14, 0.37], "600 K": [-0.16, -0.05, 0.1, 0.35], "900 K": [-0.18, -0.13, 0.05, 0.31]}, "conductivity_mass_in_electron_masses": {"300 K": [0.15, 0.16, 0.21, 0.29], "600 K": [0.19, 0.19, 0.22, 0.3], "900 K": [0.23, 0.23, 0.25, 0.32]}, "seebeck_mass_in_electron_masses": {"300 K": [0.42, 0.43, 0.65, 1.6], "600 K": [0.58, 0.6, 0.8, 1.6], "900 K": [0.87, 0.88, 1.0, 1.7]}, "highest_power_factor_over_relaxation_time_1e10_W_per_m_K2_s": {"300 K": 22, "600 K": 81, "900 K": 160}, "doping_at_that_power_factor_per_cm3": {"300 K": 1e+21, "600 K": 1e+21, "900 K": 1e+21}, "seebeck_coefficient_at_that_power_factor_microvolt_per_K": {"300 K": -47, "600 K": -93, "900 K": -133}, "with_a_coefficient_of_at_least_100_microvolt_per_K": {"highest_power_factor_over_relaxation_time_1e10_W_per_m_K2_s": {"300 K": 8.0, "600 K": 76}, "doping_at_that_power_factor_per_cm3": {"300 K": 5e+19, "600 K": 8e+20}, "seebeck_coefficient_at_that_power_factor_microvolt_per_K": {"300 K": -101, "600 K": -100}}, "gap_of_these_bands_eV": 0.35}, "ground_state": {"method": "r²SCAN+rVV10", "program": "dft", "energy_above_hull_meV_per_atom": 15, "magnetic_order": "none"}, "notes_on_the_results": {"notes": ["The bands are r²SCAN's, corrected by a fit to HSE06's own levels at 36 k-points. Near the edges the fit misses a point that is left out of it by about 4 meV, on average.", "The bands have a gap of 0.35 eV, against a gap of 0.26 eV in r²SCAN with spin–orbit coupling.", "Within 0.3 eV of their bottom, the conduction bands have minima at a point near k = (0.5, 0.01, 0.46) (4 valleys, in one spin–orbit branch). Here k is in the reciprocal axes of the conventional cell. Valleys with a barrier of under 15 meV between them count as one. Where the coupling parts the spins, a valley that is named for a point may lie beside it.", "The undoped crystal's own electrons and holes change the coefficient by 10 μV/K or more up to 10¹⁹ per cm³ at 600 K and up to 10¹⁹ at 900 K, and the second set's often at heavier doping and lower temperature too. Those values, of which some even have their sign reversed, hang on the gap, and on giving electrons and holes the same relaxation time.", "The highest power factor is sought among the dopings of 10¹⁷ to 10²¹ per cm³ that give the coefficient the carriers' own sign, and leave the Fermi level within 0.5 eV of the gap. At 300, 600 and 900 K it is still rising at one of those limits. At 300 and 600 K its coefficient is under 100 μV/K in size, so the carriers' own conduction of heat would leave a poor thermoelectric.", "The remaining notes are on the crystal's structure and ground state.", "In r²SCAN+rVV10, a gap as narrow as this crystal's is often half the real one, or less."]}, "run_times": {"this_property": ["r²SCAN single point, 2 runs (10 atoms): 8 s (32 k-points) and 20 s (160 k-points) on 4 vCPUs (AMD EPYC).", "r²SCAN single point with band energies (10 atoms, 96 k-points, bands at 63 k-points): 12 s on 16 vCPUs (AMD EPYC).", "r²SCAN single point with band energies, 4 runs (10 atoms, 96 k-points): from 17 s (bands at 8 k-points) to 30 s (bands at 42 k-points) on 4 vCPUs (AMD EPYC), summing to 88 s.", "r²SCAN+SOC single point with band energies, 12 runs (10 atoms, 81 k-points): from 21 s (bands at 6 k-points) to 4.2 min (bands at 90 k-points) on 16 vCPUs (Intel Xeon), summing to 17 min.", "Gaussian-process model of a hybrid's correction to the bands, 3 runs: 5 to 6 s each on 4 vCPUs (AMD EPYC), summing to 16 s.", "HSE06+SOC single point with band energies, 4 runs (10 atoms, 3×3×3 k-mesh, light settings): from 87 s (bands at 6 k-points) to 3.1 min (bands at 9 k-points) on 32 vCPUs (Intel Xeon), summing to 8.7 min.", "BoltzTraP2, band interpolation and Boltzmann transport (10 atoms, 22 bands, 694 irreducible k-points): 17 s on 4 vCPUs (AMD EPYC).", "BoltzTraP2, band interpolation and search for valleys (10 atoms, 22 bands, 694 irreducible k-points): 12 s on 4 vCPUs (AMD EPYC).", "Together these used 9.4 vCPU-hours."]}}